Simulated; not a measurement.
{"formula": "Ho3Ag3Ga8", "space_group": "Immm", "property": "orbital make-up of the electronic states", "method": {"name": "r²SCAN, with Löwdin's projections of the states", "program": "our DFT code", "known_error": "In our tests on 61 crystals, our DFT code and VASP agreed within 0.05 eV on a centre and 1 point on a share nine times in ten, but another choice of orbitals often changes a share by 10 to 60% of itself, and typically moves a centre by 0.1 eV, or by 0.3 for an early metal's d and 0.7 for a metal's p."}, "notes": ["Our DFT code projects the states on free atoms' orbitals, made orthogonal by Löwdin's method, and our own script averages over energy, so counts and shares are approximate.", "A shell's centre is the mean energy of the middle 80% of its filled states, over all its element's atoms, and its marks are the means around their 10% and 90% points. Its count includes its share of the bonds, so a formally empty shell has one too.", "Energies are from the Fermi level, and states are counted down to −12 eV, or −17 for Ho 5d, Ga 4s and Ga 4p. A shell may have gaps between its marks, so its centre is a mean and needn't be a level. Weight in a distant band can pull a mark far out, and the centre too.", "Densities of states are of both spins, and are converged to about 5%, except beside narrow peaks and in dips. Those at the Fermi level are averaged over about 0.1 eV, so beside a steep edge they take in its tail.", "The rest of the states lies in shells that aren't named, such as most elements' outer s, or in no orbital, as between the atoms. Most metals' empty p shells aren't projected on, so their neighbours' counts and shares take in part of that weight.", "The d shell of Ho is wide enough to take in part of the neighbours' states, so its weight in the filled states and at the Fermi level can be too high.", "The remaining notes are on the crystal's structure and ground state.", "Ho is calculated as trivalent, with its 4f electrons held in the core, so their moment and levels are left out. Its PAW file is pslibrary's, regenerated with an added f projector that was set by agreement with VASP."], "values": {"filled_shells": {"Ho 5d": {"electrons_per_atom": 2.2, "centre_eV": -2.91, "lower_mark_eV": -7.7, "upper_mark_eV": -0.6}, "Ag 4d": {"electrons_per_atom": 9.7, "centre_eV": -5.7, "lower_mark_eV": -6.7, "upper_mark_eV": -4.4}, "Ga 4s": {"electrons_per_atom": 1.0, "centre_eV": -7.36, "lower_mark_eV": -10.4, "upper_mark_eV": -2.7}, "Ga 4p": {"electrons_per_atom": 2.3, "centre_eV": -3.85, "lower_mark_eV": -8.4, "upper_mark_eV": -1.2}}, "states_at_the_fermi_level_per_eV_per_atom": 0.2, "mean_states_per_eV_per_atom_in_ranges_from_the_fermi_level": {"−1.5 to 0 eV": 0.27, "−0.3 to 0 eV": 0.16, "0 to 0.3 eV": 0.32, "0 to 1.5 eV": 0.42}, "shares_at_the_fermi_level_percent": {"Ho 5d": 43, "Ga 4p": 36, "Ga 4s": 8, "Ag 4d": 5, "the rest": 8}, "states_at_the_fermi_level_per_eV_per_atom_of_its_element": {"Ho 5d": 0.39, "Ag 4d": 0.048, "Ga 4s": 0.029, "Ga 4p": 0.12}}, "structure": {"cell": {"a": 4.263, "b": 9.476, "c": 12.842}, "sites": [["Ho", "2a", 0, 0, 0], ["Ho", "4i", 0, 0, 0.301], ["Ag", "2d", 0.5, 0, 0.5], ["Ag", "4h", 0, 0.1969, 0.5], ["Ga", "8l", 0, 0.2811, 0.1432], ["Ga", "8l", 0, 0.3696, 0.3408]], "relaxed_in": "r²SCAN", "starting_structure": "a calculated one from the Materials Project"}, "ground_state": {"method": "r²SCAN", "program": "our DFT code", "energy_above_hull_meV_per_atom": 0, "magnetic_order_without_4f_moments": "none"}, "notes_on_the_results": {"notes": ["Within 1.5 eV of the Fermi level the density of states, per eV and atom and averaged over about 0.1 eV, is highest (0.51) at +0.95 eV. Within 1.5 eV of the Fermi level it is lowest (0.16) at −0.15 eV."]}, "run_times": {"this_property": ["Our DFT code, r²SCAN single point with density of states (14 atoms, 9×9×9 k-mesh, 17×17×17 k-mesh for the density of states): 2.8 min on 16 vCPUs (AMD EPYC)."]}}